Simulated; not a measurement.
{"formula": "Fe3Rh3Pd2", "space_group": "Immm", "property": "Bader charges", "method": {"name": "r²SCAN, with Bader's analysis of the density", "program": "our DFT code", "known_error": "In our tests on over 100 crystals, our DFT code's and VASP's mean charges of an element differed by 0.01 e in the median, and by about 0.3 e at most, in perchlorates, where our DFT code's match a calculation with all the electrons."}, "notes": ["Sites are numbered by element in the order of the structure's list, and are given only where an element's atoms differ by 0.05 e or more.", "A Bader charge is not an oxidation state: in a salt it's usually smaller, and in an alloy it also counts how the atoms share the space.", "Our own script averages the atoms' charges, and gives any maximum of the density on a bond between two like atoms of a non-metal or metalloid to those atoms.", "Electrons between the atoms, as in an electride, count as an atom's unless the density has a maximum there.", "The remaining notes are on the crystal's structure and ground state.", "r²SCAN puts the magnetic metals Cr, Fe and Co too low in energy beside many of their compounds, so one that has been made can seem unstable, most of all where that element is among its competing phases.", "r²SCAN can give a metal moments that are too large, or that the real one lacks, and can choose the wrong order."], "caution": "The crystal's structure or ground state is in some doubt; see the notes after the results.", "structure": {"cell": {"a": 3.07, "b": 4.261, "c": 17.002}, "sites": [["Fe", "2a", 0, 0, 0], ["Fe", "4j", 0.5, 0, 0.3779], ["Rh", "2c", 0.5, 0.5, 0], ["Rh", "4j", 0.5, 0, 0.1207], ["Pd", "4i", 0, 0, 0.2625]], "relaxed_in": "r²SCAN", "starting_structure": "a calculated one from the Alexandria database"}, "values": {"mean_charges_e": {"Fe": 0.73, "Rh": -0.54, "Pd": -0.29}, "charges_of_unlike_sites_e": {"Rh1": -0.64, "Rh2": -0.49}, "mean_basin_volumes_Å3": {"Fe": 10.3, "Rh": 16.6, "Pd": 15.4}}, "ground_state": {"method": "r²SCAN", "program": "our DFT code", "energy_above_hull_meV_per_atom": 50, "magnetic_order": "ferromagnetic"}, "notes_on_the_results": {"notes": ["The remaining notes are on the crystal's structure and ground state.", "The crystal's relaxation moved far from the starting structure.", "The ground state leaves out spin–orbit coupling, which is strong on Rh, and can change or remove the moments, and with them the order and any gap."]}, "run_times": {"this_property": ["Our DFT code, r²SCAN single point with Bader charges (8 atoms, 768 k-points, spin-polarised): 43 s on 16 vCPUs (AMD EPYC)."]}}